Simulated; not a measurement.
{"formula": "Ba2Y(CO3)2F3", "space_group": "Pbcn", "property": "electric field gradients and quadrupole couplings", "method": {"name": "r²SCAN", "program": "dft", "known_error": "In our tests on 74 crystals, 83 quadrupole couplings of various elements lay typically 10% from the measured ones, and within 25% four times in five, though small ones can be far off."}, "notes": ["The gradients are for atoms at rest. Vzz is the tensor's principal value of largest size. A coupling is the size of eQVzz/h, for the isotope's tabulated quadrupole moment Q (Stone, IAEA, INDC(NDS)-0833, 2021). A site's number counts its element's sites in the structure's order.", "The remaining notes are on the crystal's structure and ground state.", "The gap in r²SCAN is typically 20 to 30% too narrow, by our tests."], "caution": "Some of these results are doubtful; see the notes after them.", "structure": {"cell": {"a": 9.467, "b": 6.96, "c": 11.805}, "sites": [["Ba", "8d", 0.1203, 0.2382, 0.0711], ["Y", "4c", 0, 0.7726, 0.25], ["C", "8d", 0.1943, 0.4795, 0.3204], ["O", "8d", 0.0894, 0.4797, 0.8862], ["O", "8d", 0.1876, 0.4562, 0.7176], ["O", "8d", 0.202, 0.1197, 0.8552], ["F", "4c", 0, 0.1003, 0.25], ["F", "8d", 0.0941, 0.1504, 0.578]], "relaxed_in": "r²SCAN", "starting_structure": "a measured one from the Crystallography Open Database"}, "values": {"sites": {"Ba": {"Vzz_1e21_V_per_m2": -7.9, "asymmetry": 0.55, "isotope": "137Ba", "quadrupole_coupling_size_MHz": 45.1, "highest_NQR_line_MHz": 23.7}, "Y": {"Vzz_1e21_V_per_m2": 1.36, "asymmetry": 0.28}, "C": {"Vzz_1e21_V_per_m2": 2.96, "asymmetry": 0.1}, "O1": {"Vzz_1e21_V_per_m2": 11.6, "asymmetry": 0.79, "Vzz_axis": "towards a neighbouring C", "isotope": "17O", "quadrupole_coupling_size_MHz": 7.21, "highest_NQR_line_MHz": 1.97}, "O2": {"Vzz_1e21_V_per_m2": 11.9, "asymmetry": 0.8, "Vzz_axis": "towards a neighbouring C", "isotope": "17O", "quadrupole_coupling_size_MHz": 7.37, "highest_NQR_line_MHz": 2.02}, "O3": {"Vzz_1e21_V_per_m2": 11.6, "asymmetry": 0.88, "Vzz_axis": "towards a neighbouring C", "isotope": "17O", "quadrupole_coupling_size_MHz": 7.2, "highest_NQR_line_MHz": 1.94}, "F1": {"Vzz_1e21_V_per_m2": 3.25, "asymmetry": 0.92}, "F2": {"Vzz_1e21_V_per_m2": 1.91, "asymmetry": 0.71}}}, "ground_state": {"method": "r²SCAN", "program": "dft", "energy_above_hull_meV_per_atom": 0, "magnetic_order": "none"}, "notes_on_the_results": {"notes": ["By Löwdin's projections, O1's p orbital along the axis of Vzz holds 1.42 electrons, and the two across it 1.72 each on average; O2's p orbital along the axis of Vzz holds 1.42 electrons, and the two across it 1.72 each on average; O3's p orbital along the axis of Vzz holds 1.43 electrons, and the two across it 1.71 each on average. These counts move charge from anions to cations, so they compare only between sites with like neighbours, and to about 0.03 electron. In our tests such counts followed large changes of a gradient, but not always those of about 10%.", "Where the asymmetry is near 1, Vzz's sign and axis say little."]}, "run_times": {"this_property": ["r²SCAN single point with electric field gradients (56 atoms, 48 k-points): 27 s on 16 vCPUs (AMD EPYC).", "r²SCAN single point (56 atoms, 48 k-points): 48 s on 16 vCPUs (AMD EPYC).", "Together these used 20 vCPU-minutes."]}}